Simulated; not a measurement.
{"formula": "NH4ScAs2O7", "space_group": "P2_1/c", "property": "electric field gradients and quadrupole couplings", "method": {"name": "r²SCAN", "program": "dft", "known_error": "In our tests on 74 crystals, 83 quadrupole couplings of various elements lay typically 10% from the measured ones, and within 25% four times in five, though small ones can be far off."}, "notes": ["The gradients are for atoms at rest. Vzz is the tensor's principal value of largest size. A coupling is the size of eQVzz/h, for the isotope's tabulated quadrupole moment Q (Stone, IAEA, INDC(NDS)-0833, 2021). A site's number counts its element's sites in the structure's order.", "Our tests had no ²H, and no ¹⁴N in a molecule. Where water or a CH₃, NH₃ or NH₄ group turns, a measured coupling is an average, and can be far smaller.", "The remaining notes are on the crystal's structure and ground state.", "The gap in r²SCAN is typically 20 to 30% too narrow, by our tests."], "caution": "Some of these results are doubtful; see the notes after them.", "structure": {"cell": {"a": 7.826, "b": 10.795, "c": 8.851, "beta": 107.8}, "sites": [["N", "4e", 0.1793, 0.1552, 0.0542], ["H", "4e", 0.1075, 0.1221, 0.1264], ["H", "4e", 0.0989, 0.2122, -0.0314], ["H", "4e", 0.2113, 0.08, -0.0023], ["H", "4e", 0.2967, 0.1964, 0.1214], ["Sc", "4e", 0.238, 0.6055, 0.2591], ["As", "4e", 0.1321, 0.5937, 0.8298], ["As", "4e", 0.4411, 0.6332, 0.6915], ["O", "4e", 0.0054, 0.5153, 0.2749], ["O", "4e", 0.0822, 0.7315, 0.741], ["O", "4e", 0.1467, 0.5964, 0.019], ["O", "4e", 0.306, 0.6121, 0.5075], ["O", "4e", 0.3435, 0.5493, 0.8156], ["O", "4e", 0.3582, 0.0691, 0.776], ["O", "4e", 0.4591, 0.7199, 0.2565]], "relaxed_in": "r²SCAN", "starting_structure": "a measured one from the Crystallography Open Database"}, "values": {"sites": {"N": {"Vzz_1e21_V_per_m2": -0.5, "asymmetry": 0.66, "isotope": "14N", "quadrupole_coupling_size_MHz": 0.247, "highest_NQR_line_MHz": 0.226}, "H1": {"Vzz_1e21_V_per_m2": 2.66, "asymmetry": 0.02, "isotope": "2H", "quadrupole_coupling_size_MHz": 0.184, "highest_NQR_line_MHz": 0.139}, "H2": {"Vzz_1e21_V_per_m2": 2.94, "asymmetry": 0.01, "isotope": "2H", "quadrupole_coupling_size_MHz": 0.203, "highest_NQR_line_MHz": 0.153}, "H3": {"Vzz_1e21_V_per_m2": 3.11, "asymmetry": 0.01, "isotope": "2H", "quadrupole_coupling_size_MHz": 0.215, "highest_NQR_line_MHz": 0.162}, "H4": {"Vzz_1e21_V_per_m2": 2.8, "asymmetry": 0.0, "isotope": "2H", "quadrupole_coupling_size_MHz": 0.194, "highest_NQR_line_MHz": 0.145}, "Sc": {"Vzz_1e21_V_per_m2": 1.34, "asymmetry": 0.44, "isotope": "45Sc", "quadrupole_coupling_size_MHz": 7.13, "highest_NQR_line_MHz": 1.5}, "As1": {"Vzz_1e21_V_per_m2": 11.6, "asymmetry": 0.15, "Vzz_axis": "towards a neighbouring O", "isotope": "75As", "quadrupole_coupling_size_MHz": 86.9, "highest_NQR_line_MHz": 43.6}, "As2": {"Vzz_1e21_V_per_m2": 11.7, "asymmetry": 0.08, "Vzz_axis": "towards a neighbouring O", "isotope": "75As", "quadrupole_coupling_size_MHz": 88.3, "highest_NQR_line_MHz": 44.2}, "O1": {"Vzz_1e21_V_per_m2": 13.1, "asymmetry": 0.15, "isotope": "17O", "quadrupole_coupling_size_MHz": 8.08, "highest_NQR_line_MHz": 2.41}, "O2": {"Vzz_1e21_V_per_m2": 12.9, "asymmetry": 0.17, "isotope": "17O", "quadrupole_coupling_size_MHz": 7.99, "highest_NQR_line_MHz": 2.38}, "O3": {"Vzz_1e21_V_per_m2": 13.6, "asymmetry": 0.12, "isotope": "17O", "quadrupole_coupling_size_MHz": 8.41, "highest_NQR_line_MHz": 2.52}, "O4": {"Vzz_1e21_V_per_m2": 13.4, "asymmetry": 0.11, "isotope": "17O", "quadrupole_coupling_size_MHz": 8.3, "highest_NQR_line_MHz": 2.48}, "O5": {"Vzz_1e21_V_per_m2": 13.5, "asymmetry": 0.8, "isotope": "17O", "quadrupole_coupling_size_MHz": 8.37, "highest_NQR_line_MHz": 2.29}, "O6": {"Vzz_1e21_V_per_m2": 13.3, "asymmetry": 0.17, "isotope": "17O", "quadrupole_coupling_size_MHz": 8.2, "highest_NQR_line_MHz": 2.45}, "O7": {"Vzz_1e21_V_per_m2": 13.2, "asymmetry": 0.19, "isotope": "17O", "quadrupole_coupling_size_MHz": 8.19, "highest_NQR_line_MHz": 2.44}}}, "ground_state": {"method": "r²SCAN", "program": "dft", "energy_above_hull_meV_per_atom": 20, "magnetic_order": "none"}, "notes_on_the_results": {"notes": ["By Löwdin's projections, As1's p orbital along the axis of Vzz holds 0.66 electrons, and the two across it 0.66 each on average; As2's p orbital along the axis of Vzz holds 0.66 electrons, and the two across it 0.66 each on average. These counts move charge from anions to cations, so they compare only between sites with like neighbours, and to about 0.03 electron. In our tests an imbalance of under 0.2 electron followed the gradient poorly.", "Where the asymmetry is near 1, Vzz's sign and axis say little.", "The remaining notes are on the crystal's structure and ground state.", "Learned potentials relaxed some other structures of this formula and put them higher, and DFT didn't calculate them, so one may still be lower."]}, "run_times": {"this_property": ["r²SCAN single point with electric field gradients (60 atoms, 60 k-points): 24 s on 16 vCPUs (AMD EPYC).", "r²SCAN single point (60 atoms, 60 k-points): 39 s on 16 vCPUs (AMD EPYC).", "Together these used 17 vCPU-minutes."]}}